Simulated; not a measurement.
{"formula": "NiIn2", "space_group": "Fm-3m", "property": "phonon-limited electrical resistivity", "method": {"name": "Harmonic phonons and their coupling to the electrons by linear response in r²SCAN, without spin–orbit coupling, and then the Boltzmann equation, whose result our own script scales to the converged plasma energy", "program": "dft", "known_error": "In our tests it gave 0.35 to 1.6 times the measured resistivities of 37 compounds, and typically 0.85 times."}, "notes": ["The mesh of phonons stands for a supercell 13 Å wide. The electrons' smearing of 0.4 eV, with which the phonons were calculated, can hide a weak charge-density wave. For the sums over the Fermi surface, the phonons and their coupling were interpolated onto a much denser mesh.", "The wire is a square one along an edge of the cubic cell, whose walls scatter every electron diffusely. Wires in other directions may differ: in our two tests on cubic metals, they gave up to 7% more in NiAl, and about twice as much in ReO₃.", "In our tests on 20 superconductors, λ in r²SCAN was typically 1.5 times the value inferred from experiment."], "structure": {"cell": {"a": 6.165}, "sites": [["Ni", "4a", 0, 0, 0], ["In", "8c", 0.25, 0.25, 0.25]], "relaxed_in": "r²SCAN", "starting_structure": "a calculated one from the Alexandria database"}, "values": {"resistivity_300K_microohm_cm": 4.9, "resistivity_rise_300K_percent_per_K": 0.35, "resistivity_77K_microohm_cm": 0.86, "resistivity_of_8nm_wire_along_best_of_three_axes_300K_microohm_cm": 15, "current_weighted_mean_free_path_300K_nm": 18, "drude_lifetime_300K_fs": 17, "electronic_thermal_conductivity_by_wiedemann_franz_300K_W_per_m_K": 150, "plasma_energy_eV": 7.8, "root_mean_square_fermi_speed_1e6_m_per_s": 1.02, "states_of_both_spins_at_fermi_level_per_eV_per_atom": 0.43, "electron_phonon_coupling_lambda": 0.27, "transport_electron_phonon_coupling": 0.25, "phonon_energy_below_which_half_of_the_transport_coupling_lies_meV": 14, "phonon_energy_below_which_half_of_the_resistivity_at_77K_lies_meV": 13}, "ground_state": {"method": "r²SCAN", "program": "dft", "energy_above_hull_meV_per_atom": 11, "magnetic_order": "none"}, "notes_on_the_results": {"notes": ["In μΩ cm, the resistivity is 1207 times the transport coupling, λ_tr, over the square of the plasma energy in eV, times 0.97 for how fully 300 K excites the phonons, and times 0.99 for the rest: the current favours the states that scatter least, and the bands change within kT of the Fermi level. The rise with temperature and the value at 77 K are by Ziman's formula, which at 77 K lay 10 to 80% above the full Boltzmann equation in our tests.", "The mean free path isn't scaled to the converged plasma energy, and its convergence with the mesh for the Fermi surface wasn't checked. With an eighth of the points on the mesh for the Fermi surface, the resistivity comes out 2% lower, and the wire's differs by under 1%. The full mesh's density of states is within 3% of the converged one. The phonons' own mesh wasn't refined. The phonons were calculated directly at none of the wavevectors that would double the primitive cell, so an instability there could be missed."]}, "run_times": {"this_property": ["r²SCAN single point (3 atoms, 6×6×6 k-mesh): 5 s on 4 vCPUs (Intel Xeon).", "r²SCAN relaxation, 2 runs (3 atoms, 2 steps): 7 s (9×9×9 k-mesh) and 11 s (15×15×15 k-mesh) on 4 vCPUs (Intel Xeon).", "r²SCAN DFPT electron–phonon coupling with its ground state, Boltzmann resistivity and Eliashberg equations (3 atoms, 9×9×9 k-mesh, 3×3×3 q-mesh, 22×22×22 fine k- and q-mesh): 8.9 min on 16 vCPUs (Intel Xeon).", "Together these used 2.4 vCPU-hours."]}}